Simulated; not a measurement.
{"formula": "GaIBr", "space_group": "P1", "property": "Bader charges", "method": {"name": "r²SCAN+rVV10, with Bader's analysis of the density", "program": "our DFT code", "known_error": "In our tests on over 100 crystals, our DFT code's and VASP's mean charges of an element differed by 0.01 e in the median, and by about 0.3 e at most, in perchlorates, where our DFT code's match a calculation with all the electrons."}, "notes": ["Sites are numbered by element in the order of the structure's list, and are given only where an element's atoms differ by 0.05 e or more.", "A Bader charge is not an oxidation state: in a salt it's usually smaller, and in an alloy it also counts how the atoms share the space.", "Our own script averages the atoms' charges, and gives any maximum of the density on a bond between two like atoms of a non-metal or metalloid to those atoms.", "The values leave out spin–orbit coupling.", "The remaining notes are on the crystal's structure and ground state.", "The gap of a halide in r²SCAN+rVV10 is typically 25 to 35% too narrow, by our tests.", "With spin–orbit coupling a gap in r²SCAN+rVV10 is usually too narrow, so it needn't be nearer the real one than the gap without."], "structure": {"cell": {"a": 5.282, "b": 6.472, "c": 6.657, "alpha": 78.8, "beta": 82.23, "gamma": 81.75}, "sites": [["Ga", "1a", 0, 0, 0], ["Ga", "1a", 0.3292, 0.1392, 0.1371], ["I", "1a", 0.1318, 0.7414, 0.7568], ["I", "1a", 0.6687, 0.8226, 0.2992], ["Br", "1a", 0.2259, 0.3653, 0.3736], ["Br", "1a", 0.6635, 0.2804, 0.8594]], "relaxed_in": "r²SCAN+rVV10", "starting_structure": "a calculated one from the Open Quantum Materials Database"}, "values": {"mean_charges_e": {"Ga": 0.87, "I": -0.36, "Br": -0.51}, "charges_of_unlike_sites_e": {"Ga1": 0.84, "Ga2": 0.91, "I1": -0.4, "I2": -0.33}, "mean_basin_volumes_Å3": {"Ga": 17.8, "I": 49.3, "Br": 40.7}}, "ground_state": {"method": "r²SCAN+rVV10", "program": "our DFT code", "energy_above_hull_meV_per_atom": 10, "magnetic_order": "none"}, "run_times": {"this_property": ["Our DFT code, r²SCAN+rVV10 single point with Bader charges (6 atoms, 180 k-points): 18 s on 16 vCPUs (Intel Xeon)."]}}